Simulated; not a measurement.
{"formula": "Fe3O4", "space_group": "Fd-3m", "property": "magnetic order and moments", "units": {"net spin moment": "μB per formula unit", "spin moment of Fe": "μB"}, "notes": ["An atom's calculated moment is the spin within a sphere whose radius is about 0.4 of its shortest bond. That isn't what is measured: in an ionic crystal it leaves out part of the ion's spin, a tenth in one test. So no difference from a measured moment is worked out.", "The measured volume is a single paper's, mostly at room temperature, and other papers' can differ from it by 1 or 2%.", "A ground state's magnetic order is among collinear orders.", "A ground state's net spin moment is of the spins alone.", "A ground state's spin moment of Fe is of the spin within an atomic sphere.", "A hybrid's magnetic order is among a few collinear orders from r²SCAN's search.", "The starting structure is a measured one from the Crystallography Open Database, with 14 atoms in the primitive cell.", "The ground states with a U are in r²SCAN+U (U = 2.5 eV on Fe) and PBE+U (U = 3.5 eV on Fe).", "Each ground state has the lowest of a few collinear magnetic orders, which needn't be the real crystal's.", "A method without structure_from relaxed the crystal itself. Its time sums all of its runs on this crystal, with any search of magnetic orders. A method with structure_from starts from that ground state, whose runs its time leaves out, and so does one with relaxed_again_from, which then relaxes the crystal by its own method. Runs on elements and free atoms, which many crystals share, are mostly left out too. Machines differ, so like runs' times can differ severalfold. K-points are counted before symmetry."], "notes_on_several_methods": [{"methods": ["LDA", "AM05", "BLYP", "PBE", "PBEsol", "revPBE", "RPBE", "BEEF-vdW", "optB86b-vdW", "optB88-vdW", "PBE+D3", "rev-vdW-DF2", "revPBE+D3", "rVV10", "vdW-DF-cx", "vdW-DF2", "vdW-DF3-opt2", "LAK", "MS2", "r²SCAN", "r²SCAN+D3", "r²SCAN+D4", "r²SCAN+rVV10"], "note": "The ground state's runs didn't search the filling of the open d or f shell, so a state of lower energy, perhaps with a gap, may have been missed."}], "caution": "Some of these results are doubtful; see the notes after them.", "calculated": {"the local density approximation": [{"method": "LDA", "program": "our DFT code", "values": {"magnetic order": "ferrimagnetic", "net spin moment": 3.73, "spin moment of Fe": 3.03}, "vCPU_hours": 4.2, "longest_run": "Our DFT code, LDA relaxation (28 atoms, 196 k-points, spin-polarised, 8 steps): 5.0 min on 16 vCPUs (AMD EPYC)"}], "GGAs": [{"method": "AM05", "program": "VASP 6.6.1", "values": {"magnetic order": "ferrimagnetic", "net spin moment": 4.0, "spin moment of Fe": 3.31}}, {"method": "BLYP", "program": "our DFT code", "values": {"magnetic order": "ferrimagnetic", "net spin moment": 4.0, "spin moment of Fe": 3.41}, "vCPU_hours": 0.84, "longest_run": "Our DFT code, BLYP single point (28 atoms, 64 k-points, spin-polarised, light settings): 43 s on 4 vCPUs (AMD EPYC)"}, {"method": "PBE", "program": "our DFT code", "values": {"magnetic order": "ferrimagnetic", "net spin moment": 4.0, "spin moment of Fe": 3.4}, "vCPU_hours": 0.89, "longest_run": "Our DFT code, PBE single point (28 atoms, 64 k-points, spin-polarised, light settings): 1.8 min on 4 vCPUs (Intel Xeon)"}, {"method": "PBEsol", "program": "our DFT code", "values": {"magnetic order": "ferrimagnetic", "net spin moment": 4.0, "spin moment of Fe": 3.31}, "vCPU_hours": 2.7, "longest_run": "Our DFT code, PBEsol single point (28 atoms, 108 k-points, spin-polarised, light settings): 2.1 min on 4 vCPUs (Intel Xeon)"}, {"method": "revPBE", "program": "our DFT code", "values": {"magnetic order": "ferrimagnetic", "net spin moment": 4.0, "spin moment of Fe": 3.45}, "vCPU_hours": 0.98, "longest_run": "Our DFT code, revPBE relaxation (14 atoms, 6×6×6 k-mesh, spin-polarised, 5 steps): 1.7 min on 4 vCPUs (Intel Xeon)"}, {"method": "RPBE", "program": "our DFT code", "values": {"magnetic order": "ferrimagnetic", "net spin moment": 4.0, "spin moment of Fe": 3.47}, "vCPU_hours": 0.74, "longest_run": "Our DFT code, RPBE relaxation (14 atoms, 6×6×6 k-mesh, spin-polarised, 5 steps): 94 s on 4 vCPUs (Intel Xeon)"}], "GGAs with dispersion forces": [{"method": "BEEF-vdW", "program": "VASP 6.6.1", "values": {"magnetic order": "ferrimagnetic", "net spin moment": 4.0, "spin moment of Fe": 3.49}}, {"method": "optB86b-vdW", "program": "VASP 6.6.1", "values": {"magnetic order": "ferrimagnetic", "net spin moment": 4.0, "spin moment of Fe": 3.37}}, {"method": "optB88-vdW", "program": "VASP 6.6.1", "values": {"magnetic order": "ferrimagnetic", "net spin moment": 4.0, "spin moment of Fe": 3.38}}, {"method": "PBE+D3", "program": "our DFT code", "caution": "Some of these results are doubtful; see the notes after them.", "values": {"magnetic order": "ferrimagnetic", "net spin moment": 4.0, "spin moment of Fe": 3.38}, "vCPU_hours": 1.0, "longest_run": "Our DFT code, PBE+D3 single point (28 atoms, 64 k-points, spin-polarised, light settings): 94 s on 4 vCPUs (Intel Xeon)"}, {"method": "rev-vdW-DF2", "program": "VASP 6.6.1", "values": {"magnetic order": "ferrimagnetic", "net spin moment": 4.0, "spin moment of Fe": 3.36}}, {"method": "revPBE+D3", "program": "our DFT code", "caution": "Some of these results are doubtful; see the notes after them.", "values": {"magnetic order": "ferrimagnetic", "net spin moment": 4.0, "spin moment of Fe": 3.41}, "vCPU_hours": 0.76, "longest_run": "Our DFT code, revPBE+D3 single point (28 atoms, 64 k-points, spin-polarised, light settings): 78 s on 4 vCPUs (Intel Xeon)"}, {"method": "rVV10", "program": "VASP 6.6.1", "values": {"magnetic order": "ferrimagnetic", "net spin moment": 4.0, "spin moment of Fe": 3.37}}, {"method": "vdW-DF-cx", "program": "VASP 6.6.1", "values": {"magnetic order": "ferrimagnetic", "net spin moment": 4.0, "spin moment of Fe": 3.35}}, {"method": "vdW-DF2", "program": "VASP 6.6.1", "values": {"magnetic order": "ferrimagnetic", "net spin moment": 4.0, "spin moment of Fe": 3.42}}, {"method": "vdW-DF3-opt2", "program": "VASP 6.6.1", "values": {"magnetic order": "ferrimagnetic", "net spin moment": 4.0, "spin moment of Fe": 3.35}}], "meta-GGAs": [{"method": "LAK", "program": "VASP 6.6.1", "values": {"magnetic order": "ferrimagnetic", "net spin moment": 4.0, "spin moment of Fe": 3.72}}, {"method": "r²SCAN", "program": "our DFT code", "values": {"magnetic order": "ferrimagnetic", "net spin moment": 4.0, "spin moment of Fe": 3.62}, "vCPU_hours": 1.1, "longest_run": "Our DFT code, r²SCAN single point (28 atoms, 64 k-points, spin-polarised, light settings): 58 s on 4 vCPUs (AMD EPYC)"}, {"method": "r²SCAN", "program": "VASP 6.6.1", "values": {"magnetic order": "ferrimagnetic", "net spin moment": 4.0, "spin moment of Fe": 3.62}}, {"method": "r²SCAN+D3", "program": "our DFT code", "caution": "Some of these results are doubtful; see the notes after them.", "values": {"magnetic order": "ferrimagnetic", "net spin moment": 4.0, "spin moment of Fe": 3.61}, "vCPU_hours": 1.1, "longest_run": "Our DFT code, r²SCAN+D3 single point (28 atoms, 64 k-points, spin-polarised, light settings): 93 s on 4 vCPUs (Intel Xeon)"}, {"method": "r²SCAN+D4", "program": "our DFT code", "values": {"magnetic order": "ferrimagnetic", "net spin moment": 4.0, "spin moment of Fe": 3.63}, "vCPU_hours": 1.3, "longest_run": "Our DFT code, r²SCAN+D4 relaxation (14 atoms, 7×7×7 k-mesh, spin-polarised, 17 steps): 79 s on 16 vCPUs (AMD EPYC)"}, {"method": "r²SCAN+rVV10", "program": "our DFT code", "values": {"magnetic order": "ferrimagnetic", "net spin moment": 4.0, "spin moment of Fe": 3.61}, "vCPU_hours": 1.5, "longest_run": "Our DFT code, r²SCAN+rVV10 single point (28 atoms, 64 k-points, spin-polarised, light settings): 90 s on 16 vCPUs (Intel Xeon)"}], "functionals with a Hubbard U": [{"method": "PBE+U", "program": "our DFT code", "values": {"magnetic order": "ferrimagnetic", "net spin moment": 4.0, "spin moment of Fe": 3.87}, "vCPU_hours": 3.0, "longest_run": "Our DFT code, PBE+U search for the lowest filling of the orbitals (14 atoms, 16 k-points, spin-polarised, light settings): 3.6 min on 4 vCPUs (AMD EPYC)", "notes_on_the_results": {"notes": ["Its relaxed structure has space group Imma."]}}, {"method": "r²SCAN+U", "program": "our DFT code", "values": {"magnetic order": "ferrimagnetic", "net spin moment": 4.0, "spin moment of Fe": 3.95}, "vCPU_hours": 5.2, "longest_run": "Our DFT code, r²SCAN+U single point (14 atoms, 72 k-points, spin-polarised, light settings): 5.3 min on 4 vCPUs (Intel Xeon)", "notes_on_the_results": {"notes": ["Its relaxed structure has space group Imma."]}}], "hybrid functionals": [{"method": "B3LYP", "program": "our DFT code", "values": {"magnetic order": "ferrimagnetic", "net spin moment": 4.0, "spin moment of Fe": 3.92}, "vCPU_hours": 54, "longest_run": "Our DFT code, B3LYP relaxation (14 atoms, 5×5×5 k-mesh, spin-polarised, 7 steps): 41 min on 16 vCPUs (Intel Xeon)"}, {"method": "HSE06", "program": "our DFT code", "values": {"magnetic order": "ferrimagnetic", "net spin moment": 4.0, "spin moment of Fe": 3.99}, "vCPU_hours": 49, "longest_run": "Our DFT code, HSE06 single point with band energies (14 atoms, 5×5×5 k-mesh, bands at 8 k-points, spin-polarised): 41 min on 16 vCPUs (Intel Xeon)"}, {"method": "HSE06+D3", "program": "our DFT code", "caution": "Some of these results are doubtful; see the notes after them.", "values": {"magnetic order": "ferrimagnetic", "net spin moment": 4.0, "spin moment of Fe": 3.98}, "vCPU_hours": 137, "longest_run": "Our DFT code, HSE06 single point with band energies (14 atoms, 5×5×5 k-mesh, bands at 10 k-points, spin-polarised): 37 min on 16 vCPUs (Intel Xeon)"}, {"method": "HSEsol", "program": "our DFT code", "qualified_as": {"magnetic order": "its energy against the other sort of order wasn't established"}, "values": {"magnetic order": "ferrimagnetic", "net spin moment": 4.0, "spin moment of Fe": 3.96}, "vCPU_hours": 112, "longest_run": "Our DFT code, HSEsol single point (14 atoms, 5×5×5 k-mesh, spin-polarised): 57 min on 16 vCPUs (Intel Xeon)"}, {"method": "PBE0", "program": "our DFT code", "values": {"magnetic order": "ferrimagnetic", "net spin moment": 4.0, "spin moment of Fe": 4.0}, "vCPU_hours": 45, "longest_run": "Our DFT code, PBE0 relaxation (14 atoms, 5×5×5 k-mesh, spin-polarised, 6 steps): 26 min on 16 vCPUs (Intel Xeon)"}, {"method": "r²SCAN0", "program": "our DFT code", "values": {"magnetic order": "ferrimagnetic", "net spin moment": 4.0, "spin moment of Fe": 4.07}, "vCPU_hours": 39, "longest_run": "Our DFT code, r²SCAN0 relaxation (14 atoms, 5×5×5 k-mesh, spin-polarised, 6 steps): 25 min on 16 vCPUs (Intel Xeon)"}, {"method": "r²SCANh", "program": "our DFT code", "qualified_as": {"magnetic order": "its energy against the other sort of order wasn't established"}, "values": {"magnetic order": "ferrimagnetic", "net spin moment": 4.0, "spin moment of Fe": 3.88}, "vCPU_hours": 51, "longest_run": "Our DFT code, r²SCANh relaxation (14 atoms, 5×5×5 k-mesh, spin-polarised, 6 steps): 23 min on 16 vCPUs (AMD EPYC)"}]}, "without_a_value": [{"methods": ["SCAN in VASP"], "why": "Our set-up doesn't run it."}, {"methods": ["revTPSS in VASP"], "why": "It gave no result. It was stopped before it finished."}, {"methods": ["r²SCAN-L in VASP"], "why": "Our set-up doesn't run it."}, {"methods": ["OFR2 in VASP"], "why": "Our set-up doesn't run it."}], "notes_on_the_results": {"notes_on_several_methods": [{"methods": ["PBE+D3", "revPBE+D3", "r²SCAN+D3", "HSE06+D3"], "note": "D3's coefficients change steeply with this crystal's size, which may have given it a false cell, energy, modulus or magnetic order."}]}}